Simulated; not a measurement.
{"formula": "Pd4InSe8", "space_group": "F-43m", "property": "electric field gradients and quadrupole couplings", "method": {"name": "r²SCAN", "program": "dft", "known_error": "In our tests on 74 crystals, 83 quadrupole couplings of various elements lay typically 10% from the measured ones, and within 25% four times in five, though small ones can be far off."}, "notes": ["The gradients are for atoms at rest. Vzz is the tensor's principal value of largest size. A site's number counts its element's sites in the structure's order.", "Spin–orbit coupling is left out, which can move the gradients at and beside In. In our tests it moved some heavy elements' by next to nothing, and Bi's in Bi₂Se₃ by over half."], "values": {"sites": {"Pd": {"Vzz_1e21_V_per_m2": null}, "In": {"Vzz_1e21_V_per_m2": 0.0}, "Se1": {"Vzz_1e21_V_per_m2": 4.76, "asymmetry": 0.0, "Vzz_axis": "along ⟨111⟩ (towards a neighbouring In)"}, "Se2": {"Vzz_1e21_V_per_m2": 6.22, "asymmetry": 0.0, "Vzz_axis": "along ⟨111⟩"}}}, "structure": {"cell": {"a": 10.72}, "sites": [["Pd", "16e", 0.3817, 0.3817, 0.3817], ["In", "4a", 0, 0, 0], ["Se", "16e", 0.1406, 0.1406, 0.1406], ["Se", "16e", 0.6145, 0.6145, 0.6145]], "relaxed_in": "r²SCAN", "starting_structure": "a calculated one from the Alexandria database"}, "ground_state": {"method": "r²SCAN", "program": "dft", "energy_above_hull_meV_per_atom": 85, "magnetic_order": "none"}, "notes_on_the_results": {"notes": ["In 10²¹ V/m², Vzz comes out as −1.19 (asymmetry 0.00) at Pd. That isn't given as a value, since it's what is left of large parts that cancel, on which our codes have disagreed.", "By Löwdin's projections, Se1's p orbital along the axis of Vzz holds 1.41 electrons, and the two across it 1.50 each on average; Se2's p orbital along the axis of Vzz holds 1.40 electrons, and the two across it 1.45 each on average. These counts move charge from anions to cations, so they compare only between sites with like neighbours, and to about 0.03 electron. In our tests an imbalance of under 0.2 electron followed the gradient poorly."]}, "run_times": {"this_property": ["r²SCAN single point with electric field gradients, 2 runs (13 atoms): 46 s (7×7×7 k-mesh) and 54 s (9×9×9 k-mesh) on 4 vCPUs (Intel Xeon).", "r²SCAN single point (13 atoms, 7×7×7 k-mesh): 49 s on 4 vCPUs (Intel Xeon).", "Together these used 9.9 vCPU-minutes."]}}